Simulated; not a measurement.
{"formula": "Y4.5Sc1.5WO12", "space_group": "R-3", "property": "random alloy", "of": {"alloy": "(Y1-xScx)6WO12", "x": 0.25}, "method": {"name": "r²SCAN on a special quasirandom cell of 114 atoms, at 0 K and without the entropy of mixing; the gap is HSE06's without spin–orbit coupling, self-consistent on one k-point, plus what a dense mesh adds in the end members, and with degenerate band edges averaged", "program": "The DFT code, and icet 4.0 for the arrangement"}, "notes": ["The gap with spin–orbit coupling is HSE06's, less the 0.09 eV that the coupling takes from the end members' gaps in r²SCAN, in proportion.", "The formation energy is relative to hcp Sc (ferromagnetic in r²SCAN, unlike the real metal; the moments lower that metal by about 40 meV per Sc atom), hcp Y (ferromagnetic in r²SCAN, unlike the real metal; the moments lower that metal by about 40 meV per Y atom), bcc W and O₂ molecules.", "Coordinates of k are in the reciprocal axes of the conventional cell."], "caution": "Some of these results are doubtful; see the notes after them.", "values": {"band_gap_eV": 4.66, "band_gap_with_spin_orbit_eV": 4.57, "gap_type": null, "bowing_at_this_x_eV": null, "end_members_gaps_in_this_structure_eV": {"Y6WO12": 4.56, "Sc6WO12": 4.68}, "mixing_energy_meV_per_atom": 10.1, "interaction_parameter_eV_per_shared_site": 0.17, "formation_energy_eV_per_atom": -3.6, "density_g_per_cm3": 5.67, "volume_Å3_per_atom": 12.99, "volume_above_vegards_law_percent": 0.5}, "structure": {"cell": {"a": 9.649, "c": 9.185}, "sites": [[{"Y": 0.75, "Sc": 0.25}, "18f", 0.0391, 0.2525, 0.6427], ["W", "3a", 0, 0, 0], ["O", "18f", 0.0294, 0.2218, 0.3989], ["O", "18f", 0.0335, 0.1821, 0.8858]], "relaxed_in": "r²SCAN", "starting_structure": "one between the relaxed Y6WO12 and Sc6WO12, both begun in the structure of Y6WO12, which is a measured one from the Crystallography Open Database"}, "ground_state": {"method": "r²SCAN", "program": "dft", "energy_above_hull_meV_per_atom": 18}, "notes_on_the_results": {"notes": ["The valence top has only 34% of its weight near k = (0.33, 0.5, 0.05), unlike an end member's, so the gap counts as neither direct nor indirect. It may be narrower in a larger cell.", "The bowing has no value, since a band edge is unlike the end members'. Taken as they stand, the gaps would give 0.01 eV.", "That figure is of the gap from near k = (0.33, 0.5, 0.05) to near k = (0.02, 0.92, 0.04), which is 4.61 eV in Y6WO12 and 4.81 in Sc6WO12.", "Among measured and predicted phases the hull is of Y6WO12 (R-3), Sc2O3 (Ia-3) and Y2WO6 (P2/c), and lies 8 meV per atom below the end members in this structure, from which the mixing energy is taken.", "The structure is the supercell's average, in Y6WO12's symmetry, and the atoms lie up to 0.28 Å from its sites. A learned potential took the relaxation's first steps, and DFT finished it."], "on_the_method": {"known_error": "In our tests on 35 oxides of early transition metals to which it gave over 4 eV, HSE06's gap was always wider than the measured one, mostly an edge of absorption, by 1.0 eV on average."}}, "run_times": {"this_property": ["r²SCAN single point (19 atoms, 54 k-points, spin-polarised): 3 s on one H100 GPU.", "r²SCAN single point, 2 runs (19 atoms): 7 s (3×3×3 k-mesh) and 14 s (160 k-points) on 4 vCPUs.", "r²SCAN relaxation (19 atoms, 54 k-points, 5 steps): 10 s on 16 vCPUs (AMD EPYC).", "r²SCAN single point with band energies, 2 runs (19 atoms, 54 k-points): 7 s (bands at 63 k-points) and 8 s (bands at 53 k-points) on 16 vCPUs (AMD EPYC).", "r²SCAN single point with band energies (19 atoms, 54 k-points, bands at 15 k-points): 10 s on 4 vCPUs (AMD EPYC).", "r²SCAN+SOC single point with band energies (19 atoms, 3×3×3 k-mesh, bands at 12 k-points): 10 s on 16 vCPUs (AMD EPYC).", "The learned potential PET-MAD, first guess at the structure, which DFT may not use (19 atoms): 11 s on 4 vCPUs (Intel Xeon).", "r²SCAN single point, 4 runs (19 atoms): from 11 s (48 k-points) to 16 s (54 k-points, spin-polarised) on 4 vCPUs (AMD EPYC), summing to 55 s.", "r²SCAN relaxation, 2 runs: 8 s (19 atoms, 54 k-points, 5 steps) and 82 s (114 atoms, 2×2×2 k-mesh, 6 steps) on 16 vCPUs (AMD EPYC).", "r²SCAN single point with band energies, 3 runs: from 8 s (19 atoms, 54 k-points, bands at 49 k-points) to 54 s (114 atoms, 1 k-point, bands at 14 k-points) on 16 vCPUs (AMD EPYC), summing to 72 s.", "r²SCAN single point with band energies, 4 runs (19 atoms): from 6 s (6 k-points, bands at 6 k-points) to 9 s (54 k-points, bands at 15 k-points) on 4 vCPUs (AMD EPYC), summing to 31 s.", "The learned potential PET-MAD, relaxations of the shaken end members, with the choice of their supercell (114 atoms): 44 s on 4 vCPUs (Intel Xeon).", "HSE06 single point with band energies, 4 runs (19 atoms, bands at 6 k-points): from 20 s to 34 s (both of those: 6 k-points) on 16 vCPUs (AMD EPYC), summing to 1.7 min.", "icet and the learned potential PET-MAD, search for a special quasirandom structure, and its relaxation to start DFT from (114 atoms): 98 s on 4 vCPUs (AMD EPYC).", "r²SCAN+SOC single point with band energies (19 atoms, 6 k-points, bands at 6 k-points): 8 s on 16 vCPUs (AMD EPYC).", "r²SCAN+SOC single point with band energies (19 atoms, 6 k-points, bands at 6 k-points): 17 s on 4 vCPUs (AMD EPYC).", "HSE06 single point with unfolded bands (114 atoms, 1 k-point, bands at 6 k-points): 37 min on 16 vCPUs (AMD EPYC).", "Together these used 12 vCPU-hours and 3 s of an H100.", "Of these, the runs added for a random alloy's supercell (methods run: r²SCAN, a learned potential, HSE06, r²SCAN+SOC) used 12 vCPU-hours and 3 s of an H100.", "A calculation may also rest on runs that weren't added for it.", "Its runs, timed or not, include those on its pure end members."]}}